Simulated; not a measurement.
{"film": "amorphous SiO₂ of ordinary density, built by bond switching", "guest": "Zn", "charge": "0", "method": "Plane-wave PAW DFT in our DFT code, at Γ, in fixed periodic cells with one added atom of the guest. Many starts were proposed by a learned potential, and r²SCAN found every structure here, with a cutoff of 330 eV, coarse grids and a held total spin. Energies are single points at those structures, with a free spin and the program's search for lower electronic states, in r²SCAN, r²SCAN+rVV10 and PBEsol at 570 eV, and in HSE06 and DD-PBE0 at 510 eV. (The cutoffs are smooth, and the program's warnings quote their upper ends, 10% higher.) Another method may prefer another site, spin or path than r²SCAN's. DD-PBE0 is PBE0 with 1/ε∞ of exact exchange, here 0.47. A full shell with a wide gap was tested for a magnetic state only in r²SCAN. There is no spin–orbit coupling, and no thermal or zero-point term. A cell's highest filled and lowest empty Kohn–Sham levels are given where they lie at the guest, shifted for its images, which can put them outside the gap.", "cells": "The film is modelled by 5 periodic cells, with no surface, which were chosen from 12 for a low energy and a wide gap. Each was built from chosen groups, with no dangling bond, by Wooten, Winer and Weaire's bond switching on our own rough springs, at a chosen 2.2 g/cm³, so its chemistry is assumed, and a deposited film has more defects. The learned potential PET-MAD-S 1.6 then relaxed each, with or without a brief anneal, and kept whichever of 50 or more local disturbances lowered it, and r²SCAN+rVV10 relaxed it to zero stress. This record uses 2 of them.", "check_against_measurements": "This film and charge haven't been checked. In the method's main check, which it missed, singly charged ions' barriers in SiO₂ and As₂Se₃ were about a quarter too low. Six looser comparisons were from 56% too low to 31% too high, and four disputed or doubtful measurements were missed by factors of 2 to 9.", "known_errors": "Cells' barriers scatter by a median 21% of their mean. A missed chain leaves a barrier too high, and a missed site too low. Searched twice as hard from another seed, 11 barriers under 2.8 eV moved by a mean of 7% (37% at worst). Higher ones are usually too high: 11 moved by a mean of 12% (39% at worst), mostly downwards. The RPA, at r²SCAN's structures, differed from 113 full shells' barriers by a mean of 4%, and VASP's r²SCAN from 14 barriers by 1%. In cells four times as large, 9 barriers at charge +1 moved by a mean of 1.4%, and 3 other saddles weren't found again. Real films have rarer and deeper traps, and other defects, than a few small cells do.", "film_alone": {"atoms_in_a_cell": {"Si": 36, "O": 72}, "density_g_per_cm3": 2.27, "r²SCAN_permittivity_at_Γ_as_a_median_of_three_cells": {"static": 3.81, "optical": 2.13}, "gap_at_Γ_eV": {"r²SCAN": 6.45, "r²SCAN+rVV10": 6.32, "PBEsol": 5.72, "HSE06": 7.55, "DD-PBE0": 10.63}}, "definitions": "A cell's barrier is the highest top on the lowest chain of hops found that takes the guest from its lowest site to a site at least 10 Å away, and counts from the lowest site. The search, in r²SCAN, pulled the guest from the low sites in many directions, ran elastic bands between some of them, converged the saddles that mattered, and relaxed to both sides of each. The other methods were run only at the first site and r²SCAN's one or two highest tops, so they can miss their own highest. It's that atom's own barrier, with no field and no other defect. The charge is the whole cell's, and the barrier has no correction for its images. The film's strain energy is that of its atoms as they stand, with the guest taken away, over the untouched film. Its lasting change compares the last site with the first, each emptied and relaxed. Two of the film's atoms count as bonded up to 0.33 Å over their covalent radii's sum, unless both are Si, Ge, B or P and they share two or more N, O or C neighbours. A bond is listed as broken or made only if their distance also changes by over 0.5 Å, and a metal's contacts with metals, Si or Ge aren't listed.", "this_charge's_mean_energy_over_the_stablest_at_mid-gap_eV": {"r²SCAN": 0.0, "HSE06": 0.0}, "mean_barrier_eV": {"r²SCAN": 1.03, "r²SCAN+rVV10": 1.0, "PBEsol": 0.81, "HSE06": 1.17, "DD-PBE0": 1.21}, "methods_spread_percent_of_r²SCAN's": 39, "methods_agree_on_the_cells'_order": true, "rates": {"about": "log₁₀ of the rate a second of such a move, from each method's mean barrier, with an assumed prefactor of 10¹³ a second, no field, and the film and the charge unchanged. An error of 0.2 eV is 1.5 powers of ten at 400 °C.", "100 °C": {"r²SCAN": -0.9, "r²SCAN+rVV10": -0.5, "PBEsol": 2.1, "HSE06": -2.8, "DD-PBE0": -3.3, "r²SCAN's_slowest_and_fastest_cells": [-5.7, 4.0]}, "400 °C": {"r²SCAN": 5.3, "r²SCAN+rVV10": 5.5, "PBEsol": 6.9, "HSE06": 4.2, "DD-PBE0": 3.9, "r²SCAN's_slowest_and_fastest_cells": [2.6, 8.0]}}, "by_cell": {"cell 1": {"search": "139 pulls and 0 bands met 36 sites and 4 converged saddles, in 2,866 force calls, until nothing was left to try.", "barrier_eV": {"r²SCAN": 0.67, "r²SCAN+rVV10": 0.65, "PBEsol": 0.52, "HSE06": 0.78, "DD-PBE0": 0.78}, "r²SCAN": {"lowest_site": {"film's_bonds_changed": "none", "neighbours_Å": "none (the nearest is O at 3.22)", "guest's_Bader_charge_e": 0.09, "cell's_moment_μB": 0, "highest_filled_level": {"over_the_film's_valence_edge_eV": 2.61, "share_on_the_guest": 0.82}, "film's_strain_energy_eV": 0.01, "atoms_within_3.6_Å_of_the_guest_xyz": "O 1.85 -1.87 1.86; O -1.32 1.72 -2.54; O -2.67 1.99 -0.37; O 0.81 -2.67 -1.97; O 2.51 2.30 1.09; O -0.36 -1.35 3.31"}, "highest_top": {"distance_from_the_lowest_site_Å": 4.7, "film's_bonds_changed_since_then": "none", "neighbours_Å": "none (the nearest is O at 2.70)", "guest's_Bader_charge_e": 0.13, "cell's_moment_μB": 0, "highest_filled_level": {"over_the_film's_valence_edge_eV": 3.22, "share_on_the_guest": 0.7}, "film's_strain_energy_eV": 0.14, "atoms_within_3.6_Å_of_the_guest_xyz": "O 0.50 -2.55 -0.72; O -2.45 0.87 1.23; O -1.71 1.87 -1.36; O 2.63 -0.95 -0.81; O 0.99 2.38 1.51; O 2.63 0.27 1.61; Si -2.34 2.10 0.14; O -2.20 -2.35 -0.57; Si 2.09 -2.46 -1.02; Si 3.44 0.01 0.22; Si -0.93 -3.13 -1.22; Si 2.05 1.56 2.42"}, "hops": [{"top_eV": 0.39, "neighbours_at_the_top_Å": "none (the nearest is O at 2.84)", "next_site_eV": 0.15, "neighbours_there_Å": "none (the nearest is O at 2.98)", "guest_moves_Å": 5.4, "film's_largest_move_Å": 0.1}, {"top_eV": 0.67, "neighbours_at_the_top_Å": "none (the nearest is O at 2.70)", "next_site_eV": 0.19, "neighbours_there_Å": "none (the nearest is O at 2.95)", "guest_moves_Å": 8.4, "film's_largest_move_Å": 0.2, "lesser_sites_passed": 1}, {"top_eV": 0.4, "neighbours_at_the_top_Å": "none (the nearest is O at 2.77)", "next_site_eV": 0.15, "neighbours_there_Å": "none (the nearest is O at 2.98)", "guest_moves_Å": 4.3, "film's_largest_move_Å": 0.2}], "film's_bonds_changed_at_the_end": "none", "lasting_change_in_the_film_eV": 0.0}}, "cell 2": {"search": "111 pulls and 4 bands met 38 sites and 6 converged saddles, in 2,549 force calls, until nothing was left to try.", "barrier_eV": {"r²SCAN": 1.38, "r²SCAN+rVV10": 1.36, "PBEsol": 1.09, "HSE06": 1.56, "DD-PBE0": 1.63}, "r²SCAN": {"lowest_site": {"film's_bonds_changed": "none", "neighbours_Å": "none (the nearest is O at 3.22)", "guest's_Bader_charge_e": 0.08, "cell's_moment_μB": 0, "highest_filled_level": {"over_the_film's_valence_edge_eV": 2.54, "share_on_the_guest": 0.83}, "film's_strain_energy_eV": 0.0, "atoms_within_3.6_Å_of_the_guest_xyz": "O -2.71 1.50 0.89; O 2.34 -2.10 -1.16; O -0.37 -1.88 3.00"}, "highest_top": {"distance_from_the_lowest_site_Å": 3.0, "film's_bonds_changed_since_then": "none", "neighbours_Å": "Si 2.64", "guest's_Bader_charge_e": 0.25, "cell's_moment_μB": 0, "highest_filled_level": {"over_the_film's_valence_edge_eV": 2.75, "share_on_the_guest": 0.57}, "lowest_empty_level": {"over_the_film's_valence_edge_eV": 6.21, "share_on_the_guest": 0.39}, "film's_strain_energy_eV": 1.14, "atoms_within_3.6_Å_of_the_guest_xyz": "O 0.08 -2.40 0.75; O -0.05 2.48 -0.76; Si -0.19 2.46 0.93; O -1.23 0.67 -2.27; O -1.85 -1.97 -0.86; O 0.06 1.77 2.40; Si 0.82 -1.96 2.11; O 0.09 -0.77 2.91; O 2.29 -1.49 1.60; Si -1.09 2.26 -1.96; Si -0.97 -3.15 -0.19; O -1.80 2.89 1.05"}, "hops": [{"top_eV": 1.38, "neighbours_at_the_top_Å": "Si 2.64", "next_site_eV": 0.24, "neighbours_there_Å": "none (the nearest is O at 2.77)", "guest_moves_Å": 5.6, "film's_largest_move_Å": 0.1}, {"top_eV": 0.55, "neighbours_at_the_top_Å": "none (the nearest is O at 2.71)", "next_site_eV": 0.39, "neighbours_there_Å": "none (the nearest is O at 2.85)", "guest_moves_Å": 4.0, "film's_largest_move_Å": 0.2}, {"top_eV": 0.92, "neighbours_at_the_top_Å": "none (the nearest is O at 2.67)", "next_site_eV": 0.57, "neighbours_there_Å": "none (the nearest is O at 2.79)", "guest_moves_Å": 3.6, "film's_largest_move_Å": 0.2}], "film's_bonds_changed_at_the_end": "none", "lasting_change_in_the_film_eV": 0.0}}}, "run_times": ["further relaxations at one charge, in r²SCAN at the searches' cutoff, in our DFT code, 2 runs (109 atoms): 1,029 to 1,228 s each on 8 vCPUs (Intel Xeon).", "a stretch of the search for hops, in r²SCAN at the searches' cutoff, in our DFT code, 2 runs (109 atoms): 3,769 to 3,816 s each on 16 vCPUs (Intel Xeon).", "single points in r²SCAN, with the search for lower states, in our DFT code, 4 runs (108 to 109 atoms): 62 to 272 s each on 8 vCPUs (AMD EPYC, Intel Xeon).", "single points in r²SCAN, then r²SCAN+rVV10, then PBEsol, with the search for lower states, in our DFT code, 4 runs (109 atoms): 106 to 783 s each on 8 vCPUs (AMD EPYC, Intel Xeon).", "single points in HSE06, then DD-PBE0, with the search for lower states, in our DFT code, 4 runs (109 atoms): 15 to 24 s each on one H100.", "relaxations of the film with the guest taken out, in r²SCAN at the searches' cutoff, in our DFT code, 2 runs (108 atoms): 169 to 193 s each on 4 vCPUs (Intel Xeon)."]}